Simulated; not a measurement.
{"formula": "Rb3NaMnCl6", "space_group": "R-3m", "property": "Bader charges", "method": {"name": "r²SCAN+U+rVV10 (U = 1.7 eV on Mn), with Bader's analysis of the density", "program": "our DFT code", "known_error": "In our tests on over 100 crystals, our DFT code's and VASP's mean charges of an element differed by 0.01 e in the median, and by about 0.3 e at most, in perchlorates, where our DFT code's match a calculation with all the electrons."}, "notes": ["A Bader charge is not an oxidation state: in a salt it's usually smaller, and in an alloy it also counts how the atoms share the space.", "Our own script averages the atoms' charges, and gives any maximum of the density on a bond between two like atoms of a non-metal or metalloid to those atoms.", "The remaining notes are on the crystal's structure and ground state.", "In our tests on five chlorides and bromides, the gap in r²SCAN with a U was up to 1.5 eV too narrow.", "r²SCAN+U+rVV10 can choose the wrong magnetic order, or give one to a crystal that really has none."], "caution": "The crystal's structure or ground state is in some doubt; see the notes after the results.", "values": {"mean_charges_e": {"Rb": 0.87, "Na": 0.88, "Mn": 1.43, "Cl": -0.82}, "mean_basin_volumes_Å3": {"Rb": 28.6, "Na": 8.9, "Mn": 11.4, "Cl": 35.0}}, "structure": {"cell": {"a": 13.213, "c": 6.75}, "sites": [["Rb", "9d", 0.5, 0, 0.5], ["Na", "3b", 0, 0, 0.5], ["Mn", "3a", 0, 0, 0], ["Cl", "18h", 0.0899, 0.9101, 0.2277]], "relaxed_in": "r²SCAN+U+rVV10 (U = 1.7 eV on Mn)", "starting_structure": "a calculated one, made by putting other elements into a structure from the Materials Project or the Crystallography Open Database and relaxing it with the learned potential PET-OMat"}, "ground_state": {"method": "r²SCAN+U+rVV10", "program": "our DFT code", "energy_above_hull_meV_per_atom": 61, "magnetic_order": "antiferromagnetic", "kind_of_order_is_decided_in_this_method": false}, "notes_on_the_results": {"notes": ["The basins leave out 7% of the cell, where the density is under 0.001 electrons per bohr³.", "The remaining notes are on the crystal's structure and ground state.", "The magnetic order is undecided, since the lowest states are too close to rank with confidence.", "The gap depends on the order: in r²SCAN+U+rVV10 and on the same k-points, another state, with a net moment of 5.0 μB per formula unit, has a gap that is 0.17 eV narrower."]}, "run_times": {"this_property": ["Our DFT code, r²SCAN+U+rVV10 single point with Bader charges (22 atoms, 80 k-points, spin-polarised): 78 s on 16 vCPUs (Intel Xeon)."]}}